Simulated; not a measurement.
{"formula": "CuSnSbSe3", "space_group": "P2_1/m", "property": "band gap", "method": {"name": "HSE06, without phonons or spin–orbit coupling, but for the values that name the coupling", "program": "dft", "known_error": "In our tests on 80 compounds of Cu or Ag, HSE06 missed the measured gap by 0.35 eV on average, and was usually too narrow."}, "notes": ["HSE06's band edges were sought on its k-mesh, at points where the ground state's bands lie at or near their edges, and where its own levels pointed to a narrower gap. So a place that symmetry doesn't fix is usually taken from those bands, and is only rough.", "The change that spin–orbit coupling makes to the gap is from HSE06 made self-consistent with it.", "Coordinates of k are in the reciprocal axes of the conventional cell."], "values": {"band_gap_eV": 0.7, "gap_type": "indirect", "valence_top_at": "near k = (0.09, 0.05, −0.24)", "conduction_bottom_at": "near k = (0.2, 0.41, 0.36)", "least_direct_gap_eV": 0.84, "least_direct_gap_at": "near k = (0.11, 0.02, −0.2)", "band_gap_with_spin_orbit_eV": 0.67, "least_direct_gap_with_spin_orbit_eV": 0.77}, "structure": {"cell": {"a": 8.389, "b": 4.002, "c": 8.897, "beta": 100.42}, "sites": [["Cu", "2e", 0.0664, 0.25, 0.0781], ["Sn", "2e", 0.1856, 0.25, 0.7679], ["Sb", "2e", 0.6731, 0.25, 0.6396], ["Se", "2e", 0.0996, 0.25, 0.362], ["Se", "2e", 0.5833, 0.25, 0.3305], ["Se", "2e", 0.7689, 0.25, 0.986]], "relaxed_in": "r²SCAN+rVV10", "starting_structure": "a calculated one from the Alexandria database"}, "ground_state": {"method": "r²SCAN+rVV10", "program": "dft", "energy_above_hull_meV_per_atom": 76, "band_gap_eV": 0.44, "band_gap_with_spin_orbit_eV": 0.41, "magnetic_order": "none"}, "run_times": {"this_property": ["HSE06 single point with band energies, 2 runs (12 atoms): 14 s (12 k-points, bands at 3 k-points) and 51 s (70 k-points, bands at 13 k-points) on 16 vCPUs (AMD EPYC).", "HSE06 single point (12 atoms, 70 k-points): 30 s on 16 vCPUs (AMD EPYC).", "HSE06+SOC single point with band energies (12 atoms, 12 k-points, bands at 3 k-points): 68 s on 32 vCPUs (AMD EPYC).", "Together these used 62 vCPU-minutes."]}}